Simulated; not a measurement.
{"material": "amorphous AlYO₃ on GaAs", "family": "amorphous insulators on silicon, germanium and other cubic channels", "design": {"channel": "GaAs", "host": "Al", "guest": "Y", "share": 0.5, "nitrogen": 0}, "what": "one cell of amorphous AlYO₃", "formula": "Al22Y22O66", "method": "Quenched from the melt with the learned potential PET-MAD, which also gave the vibrations, and relaxed with its cell in r²SCAN (our DFT code). The gap with vibrations is from one snapshot, so its difference from the gap at rest is noisy. A gap is at Γ. It passes over one filled level for every 20 anions, and up to as many empty ones that are spread over fewer than ten atoms. The optical permittivity is from r²SCAN in VASP.", "check_against_measurements": {"summary": "This method failed its check, against internal photoemission from one group on 12 channels and photoemission from seven groups on silicon. Between channels, a change in the insulator's conduction edge over the channel's valence edge was 0.68 eV off (root mean square), where 0.5 was allowed and predicting no change gives 0.70. A change of insulator was 0.69 eV off for electrons, against 0.64, and 0.87 for holes, against 0.92. Without silica, both were about twice as far off as predicting no change. Against internal photoemission, the conduction edges of insulators other than silica lay 0.5 eV too low on silicon, on average, and 0.5 eV too high on germanium. Barriers for holes were 0.7 eV too high on average, and Al₂O₃'s and HfO₂'s on silicon 0.9 to 2.3 eV too high. Nine of the alloy channels weren't compared, SiGe among them. The channel's gap, which the barrier for electrons subtracts, is unchecked, as are the density, the permittivity and the bonds.", "properties": {}}, "caveats": ["By our own rule, a cell is partly crystallised if its cations' strongest Bragg peak is over half a perfect crystal's. Glassy ones have 0.15 to 0.4 of it, and some lie between.", "The hybrid's gaps of these glasses can miss those of real films by about 2 eV either way. Silica's is 9.9 eV against a measured 8.9 (Afanas'ev and Stesmans, 2000)."], "quench_ps": 14.1, "partly_crystallised": false, "density_g_cm3": 4.022, "optical_permittivity_zz": 3.217, "gap_ev": {"r2scan": 4.417, "hse06": 5.413, "dielectric_dependent_pbe0": 6.716, "dielectric_dependent_pbe0_with_vibrations": 6.515}, "cations": {"Al": {"anions_around": 4.182, "median_bond_angstrom": 1.78}, "Y": {"anions_around": 6.364, "median_bond_angstrom": 2.305}}, "largest_force_left_ev_angstrom": 0.032, "structure_from_learned_potential": {"lattice_angstrom": [[11.417, 0.0, 0.0], [0.0, 11.417, 0.0], [0.0, 0.0, 11.417]], "sites_fractional": [["O", 0.3454, 0.8821, 0.8226], ["Y", 0.2879, 0.0202, 0.9708], ["O", 0.2236, 0.4323, 0.3999], ["O", 0.6003, 0.8979, 0.4779], ["O", 0.153, 0.1576, 0.9567], ["Y", 0.6869, 0.2766, 0.7347], ["Y", 0.9252, 0.1878, 0.485], ["Y", 0.9817, 0.6863, 0.3151], ["Al", 0.2322, 0.2343, 0.7294], ["O", 0.8887, 0.6413, 0.713], ["Al", 0.5256, 0.2753, 0.9631], ["O", 0.8679, 0.3401, 0.1439], ["O", 0.0098, 0.3678, 0.4883], ["O", 0.704, 0.7232, 0.881], ["O", 0.6498, 0.8104, 0.2133], ["O", 0.871, 0.5325, 0.3502], ["Al", 0.3928, 0.5563, 0.9745], ["O", 0.4993, 0.3292, 0.8081], ["Y", 0.418, 0.8216, 0.4985], ["O", 0.5777, 0.5608, 0.7717], ["Al", 0.2048, 0.5118, 0.7781], ["Al", 0.5179, 0.42, 0.1783], ["Al", 0.0056, 0.1342, 0.9727], ["O", 0.4796, 0.4713, 0.5875], ["O", 0.4526, 0.1808, 0.4011], ["O", 0.3874, 0.3646, 0.2431], ["O", 0.7322, 0.6102, 0.1096], ["Al", 0.6823, 0.9626, 0.2071], ["O", 0.1065, 0.8503, 0.3506], ["O", 0.7194, 0.4401, 0.6291], ["Y", 0.9654, 0.9605, 0.2653], ["Al", 0.9935, 0.0652, 0.7102], ["O", 0.0845, 0.1913, 0.7076], ["O", 0.8716, 0.8192, 0.4006], ["O", 0.9606, 0.7851, 0.1463], ["Y", 0.6694, 0.5405, 0.945], ["O", 0.7029, 0.6361, 0.4999], ["Al", 0.5944, 0.0023, 0.963], ["O", 0.1926, 0.5212, 0.6226], ["O", 0.7168, 0.3516, 0.9256], ["Al", 0.8558, 0.3696, 0.9936], ["O", 0.3818, 0.8695, 0.3171], ["O", 0.2476, 0.7624, 0.6194], ["O", 0.5868, 0.143, 0.8995], ["Y", 0.4635, 0.7875, 0.1546], ["Al", 0.1891, 0.6511, 0.5342], ["Al", 0.962, 0.5535, 0.8167], ["Al", 0.0369, 0.8976, 0.8717], ["O", 0.7965, 0.0308, 0.2819], ["O", 0.5465, 0.7228, 0.6193], ["O", 0.2046, 0.3622, 0.8165], ["Y", 0.4217, 0.1556, 0.2061], ["O", 0.3588, 0.9636, 0.6025], ["Al", 0.2554, 0.8945, 0.6989], ["Y", 0.283, 0.5385, 0.2486], ["O", 0.0373, 0.6549, 0.5051], ["O", 0.4979, 0.4486, 0.015], ["O", 0.573, 0.2742, 0.118], ["Y", 0.1185, 0.6909, 0.0457], ["O", 0.9976, 0.083, 0.1147], ["O", 0.3529, 0.5444, 0.8188], ["O", 0.5862, 0.9276, 0.8276], ["O", 0.2722, 0.6783, 0.4042], ["Y", 0.8785, 0.5149, 0.5516], ["Al", 0.8127, 0.7574, 0.7807], ["O", 0.2611, 0.7354, 0.1688], ["O", 0.9557, 0.0207, 0.5692], ["O", 0.2621, 0.2949, 0.5888], ["O", 0.3843, 0.2166, 0.0127], ["O", 0.4819, 0.5853, 0.2222], ["Y", 0.6841, 0.596, 0.2912], ["O", 0.0353, 0.1457, 0.3324], ["Al", 0.6124, 0.5594, 0.6122], ["Y", 0.7249, 0.2417, 0.231], ["O", 0.5859, 0.0723, 0.2481], ["O", 0.1291, 0.3034, 0.1667], ["Y", 0.5048, 0.7616, 0.8121], ["O", 0.6338, 0.4148, 0.2836], ["O", 0.2624, 0.5243, 0.0448], ["O", 0.9606, 0.0348, 0.8618], ["Y", 0.2327, 0.3223, 0.0089], ["Y", 0.4769, 0.0574, 0.732], ["O", 0.9522, 0.2726, 0.9192], ["O", 0.8694, 0.2017, 0.6957], ["Al", 0.4626, 0.4603, 0.7431], ["O", 0.0984, 0.9263, 0.7269], ["Y", 0.6142, 0.0893, 0.4471], ["O", 0.4707, 0.6855, 0.9848], ["O", 0.7569, 0.2224, 0.4191], ["O", 0.1045, 0.5978, 0.8578], ["O", 0.9212, 0.7991, 0.8838], ["O", 0.595, 0.1551, 0.6255], ["Al", 0.1154, 0.1533, 0.1979], ["Al", 0.9766, 0.2892, 0.7651], ["Y", 0.9631, 0.8323, 0.5577], ["Al", 0.1575, 0.3953, 0.5315], ["O", 0.8823, 0.5141, 0.9407], ["Al", 0.6777, 0.7869, 0.5474], ["O", 0.7853, 0.8326, 0.6494], ["Y", 0.7923, 0.7809, 0.0515], ["O", 0.9781, 0.4327, 0.7218], ["O", 0.0858, 0.5619, 0.2085], ["O", 0.3117, 0.1221, 0.7894], ["Y", 0.4008, 0.3465, 0.45], ["Al", 0.2437, 0.8046, 0.3062], ["O", 0.2464, 0.0776, 0.174], ["O", 0.1444, 0.872, 0.9732], ["Y", 0.005, 0.4004, 0.2735], ["O", 0.7148, 0.9644, 0.0527], ["O", 0.4664, 0.9626, 0.0491]]}, "structure_after_r2scan": {"lattice_angstrom": [[11.864, -0.04, -0.096], [-0.04, 11.07, 0.035], [-0.096, 0.035, 11.336]], "sites_fractional": [["O", 0.3222, 0.869, 0.8514], ["Y", 0.2737, 0.998, 0.9958], ["O", 0.2145, 0.4236, 0.3916], ["O", 0.5952, 0.896, 0.475], ["O", 0.16, 0.15, 0.9373], ["Y", 0.6897, 0.3021, 0.7391], ["Y", 0.9204, 0.1914, 0.4951], ["Y", 0.9912, 0.6914, 0.3163], ["Al", 0.217, 0.2291, 0.7256], ["O", 0.893, 0.6498, 0.7095], ["Al", 0.5033, 0.2686, 0.9714], ["O", 0.8717, 0.3448, 0.1464], ["O", 0.0097, 0.3741, 0.4897], ["O", 0.6999, 0.7172, 0.8749], ["O", 0.6516, 0.7966, 0.2266], ["O", 0.877, 0.5359, 0.3521], ["Al", 0.3887, 0.5562, 0.9687], ["O", 0.4692, 0.3057, 0.8066], ["Y", 0.4181, 0.8211, 0.4987], ["O", 0.5842, 0.5187, 0.7635], ["Al", 0.2119, 0.5187, 0.7707], ["Al", 0.5131, 0.4141, 0.1863], ["Al", 0.017, 0.1409, 0.9686], ["O", 0.4747, 0.4565, 0.5794], ["O", 0.4462, 0.164, 0.4098], ["O", 0.3865, 0.3554, 0.2482], ["O", 0.7375, 0.6018, 0.103], ["Al", 0.6852, 0.9531, 0.2137], ["O", 0.1163, 0.8533, 0.3258], ["O", 0.7205, 0.4414, 0.6068], ["Y", 0.9689, 0.9636, 0.258], ["Al", 0.0227, 0.0526, 0.7159], ["O", 0.0702, 0.2013, 0.7055], ["O", 0.8881, 0.8333, 0.3976], ["O", 0.9517, 0.784, 0.1473], ["Y", 0.6456, 0.5446, 0.9496], ["O", 0.6951, 0.6382, 0.4918], ["Al", 0.5821, 0.003, 0.9763], ["O", 0.2005, 0.5319, 0.6143], ["O", 0.7494, 0.3866, 0.9157], ["Al", 0.8772, 0.3953, 0.9987], ["O", 0.3842, 0.8755, 0.3138], ["O", 0.249, 0.794, 0.6073], ["O", 0.5891, 0.1514, 0.9164], ["Y", 0.4695, 0.7764, 0.1595], ["Al", 0.1889, 0.6719, 0.5331], ["Al", 0.9807, 0.5722, 0.8158], ["Al", 0.032, 0.8916, 0.8784], ["O", 0.8067, 0.0352, 0.2449], ["O", 0.542, 0.7073, 0.6195], ["O", 0.2134, 0.3638, 0.8125], ["Y", 0.4269, 0.1318, 0.2132], ["O", 0.4132, 0.9317, 0.6498], ["Al", 0.2671, 0.9179, 0.7131], ["Y", 0.2805, 0.5334, 0.2453], ["O", 0.0417, 0.6672, 0.5092], ["O", 0.4834, 0.4362, 0.0099], ["O", 0.5613, 0.2665, 0.1231], ["Y", 0.1132, 0.6737, 0.0443], ["O", 0.0162, 0.0884, 0.1113], ["O", 0.3588, 0.5479, 0.8089], ["O", 0.5644, 0.937, 0.8388], ["O", 0.2718, 0.6809, 0.4019], ["Y", 0.8803, 0.5135, 0.5525], ["Al", 0.8046, 0.7552, 0.7789], ["O", 0.2708, 0.733, 0.1599], ["O", 0.9574, 0.0223, 0.5827], ["O", 0.2485, 0.2926, 0.5859], ["O", 0.3756, 0.1939, 0.0094], ["O", 0.4774, 0.5774, 0.2144], ["Y", 0.6992, 0.5926, 0.2906], ["O", 0.0333, 0.1632, 0.3334], ["Al", 0.6067, 0.5482, 0.6025], ["Y", 0.7266, 0.2356, 0.2246], ["O", 0.5957, 0.0661, 0.2619], ["O", 0.1338, 0.3097, 0.1598], ["Y", 0.48, 0.7777, 0.8005], ["O", 0.6358, 0.4121, 0.2791], ["O", 0.2622, 0.522, 0.0362], ["O", 0.9662, 0.0376, 0.8605], ["Y", 0.237, 0.316, 0.0058], ["Y", 0.4768, 0.0917, 0.7507], ["O", 0.961, 0.2826, 0.921], ["O", 0.8545, 0.2428, 0.6828], ["Al", 0.4543, 0.4457, 0.736], ["O", 0.1024, 0.9176, 0.7381], ["Y", 0.611, 0.0933, 0.4609], ["O", 0.4776, 0.6811, 0.9777], ["O", 0.76, 0.2099, 0.4141], ["O", 0.1219, 0.6197, 0.841], ["O", 0.9121, 0.8007, 0.8805], ["O", 0.5973, 0.1662, 0.637], ["Al", 0.1209, 0.1589, 0.206], ["Al", 0.9667, 0.2998, 0.7643], ["Y", 0.9462, 0.8288, 0.5691], ["Al", 0.1537, 0.4023, 0.528], ["O", 0.9437, 0.5362, 0.9616], ["Al", 0.6635, 0.7828, 0.5506], ["O", 0.77, 0.8325, 0.6483], ["Y", 0.7951, 0.7769, 0.0468], ["O", 0.9912, 0.4469, 0.7231], ["O", 0.0915, 0.5629, 0.2116], ["O", 0.28, 0.0875, 0.7381], ["Y", 0.3827, 0.3332, 0.4501], ["Al", 0.2501, 0.8083, 0.2951], ["O", 0.2449, 0.078, 0.185], ["O", 0.1262, 0.8667, 0.9904], ["Y", 0.009, 0.3938, 0.2764], ["O", 0.6972, 0.9484, 0.0551], ["O", 0.4606, 0.9657, 0.0664]]}, "run_times": ["r²SCAN and HSE06 on the channel's crystal in our DFT code (8 atoms): 46 s on 16 vCPUs (Intel Xeon).", "melt, quench and vibrations of the glass with PET-MAD, 6 runs (110 atoms): 1,494 to 2,301 s each on 4 vCPUs (AMD EPYC).", "r²SCAN relaxation of the glass in our DFT code, 6 runs (110 atoms): 90 to 662 s each on 16 vCPUs (AMD EPYC, Intel Xeon).", "levels of the glass in our DFT code, once with HSE06 and twice with dielectric-dependent PBE0, 6 runs (110 atoms): 173 to 328 s each on 16 vCPUs (AMD EPYC, Intel Xeon).", "melt and quench of the insulator on the channel with PET-MAD, 10 runs (240 atoms): 968 to 1,513 s each on 16 vCPUs (AMD EPYC, Intel Xeon).", "r²SCAN relaxation of the stack in our DFT code, 10 runs (240 atoms): 226 to 551 s each on 16 vCPUs (Intel Xeon)."]}